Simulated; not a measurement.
{"formula": "Na2CaNpBr8", "space_group": "P2/m", "property": "relaxed structure and formation energy", "method": {"name": "r²SCAN+rVV10", "program": "dft", "known_error": "On compounds of Pa to Cm in our tests, with or without rVV10, it missed over 50 measured formation enthalpies by 0.07 to 0.08 eV per atom and 147 volumes by 2.2% on average."}, "notes": ["A learned potential took the relaxation's first steps, and DFT finished it. No distortion of lower symmetry was looked for, except any that an order of spins or orbitals brings, so the crystal may be unstable against one.", "The values with spin–orbit coupling rest on a further run, with no atom moved and the spins started along c. All the others leave it out. With Pa to Cm we haven't tested the coupling's effect on the formation energy against measurement, and it can differ much between functionals and between programs.", "The hull is built from a list of measured and predicted phases of these elements, in the same method. Most of those were relaxed by a learned potential and then loosely by DFT, which in a few left the potential's cell as it was.", "In our tests the cohesive energies of Th to Cm missed by up to 1 eV per atom.", "A label such as Br1 counts that element's sites, in the structure's order.", "The formation energy is relative to bcc Na, fcc Ca, α-Np and solid Br₂.", "Our list of phases has no other structure of this formula, so none was compared.", "A partly filled 5f shell has several states in r²SCAN, and a calculation can end in one that is up to 0.1 eV per atom above the lowest, with another gap and another ranking of the magnetic orders.", "The moments on neptunium are the spins alone, without the orbital moment, which opposes the spin and is usually as large or larger. The real moments on neptunium, and their order, may be quite different, or they may vanish.", "Neptunium has no stable isotope, so this crystal is radioactive.", "r²SCAN+rVV10 can choose the wrong magnetic order, or give one to a crystal that really has none."], "caution": "Some of these results are doubtful; see the notes after them.", "structure": {"cell": {"a": 6.474, "b": 8.546, "c": 6.967, "beta": 92.57}, "sites": [["Na", "2i", 0, 0.2382, 0], ["Ca", "1g", 0.5, 0, 0.5], ["Np", "1h", 0.5, 0.5, 0.5], ["Br", "2m", 0.2459, 0, 0.1693], ["Br", "2n", 0.2549, 0.5, 0.1668], ["Br", "4o", 0.2603, 0.2649, 0.6532]], "relaxed_in": "r²SCAN+rVV10", "before_relaxation": {"source": "a calculated one from the Alexandria database", "space_group": "P2/m", "cell": {"a": 6.829, "b": 8.745, "c": 7.105, "beta": 94.38}, "sites": [["Na", "2i", 0, 0.2362, 0], ["Ca", "1g", 0.5, 0, 0.5], ["Np", "1h", 0.5, 0.5, 0.5], ["Br", "2m", 0.235, 0, 0.1788], ["Br", "2n", 0.2411, 0.5, 0.1804], ["Br", "4o", 0.2834, 0.267, 0.6555]]}}, "values": {"formation_energy_eV_per_atom": -1.81, "energy_above_hull_meV_per_atom": 44, "cohesive_energy_eV_per_atom": 3.58, "band_gap_eV": 1.16, "gap_is_direct": false, "least_direct_gap_eV": 1.23, "density_g_per_cm3": 4.15, "volume_Å3_per_atom": 32.09, "magnetic_order": "ferromagnetic", "kind_of_order_is_decided_in_this_method": false, "net_moment_μB_per_formula_unit": 3.0, "formation_energy_with_spin_orbit_eV_per_atom": -1.819, "band_gap_with_spin_orbit_eV": 1.32, "dimensions_of_bonding": 3, "is_polar": false, "nearest_neighbours_Å": {"Np–Br": 2.75, "Ca–Br": 2.77, "Na–Br": 2.81}, "neighbours": {"Na": "6 Br (2 at 2.81, 2 at 2.98 and 2 at 3.02 Å) [NaBr₆ octahedron, angles 83 to 95°]", "Ca": "6 Br (2 at 2.77 and 4 at 2.97 Å) [CaBr₆ octahedron, angles 81 to 99°]", "Np": "6 Br (2 at 2.75 and 4 at 2.78 Å) [NpBr₆ octahedron]", "Br1": "1 Ca at 2.77 Å and 2 Na at 2.81 Å", "Br2": "1 Np at 2.75 Å and 2 Na at 2.98 Å", "Br3": "1 Np at 2.78 Å, 1 Ca at 2.97 Å and 1 Na at 3.02 Å"}, "lowest_mixture_of_other_formulas": [{"formula": "Na2NpBr6", "space_group": "P-3m1", "share_of_atoms": 0.75, "formation_energy_eV_per_atom": -1.706, "structure_is_by_analogy": true}, {"formula": "CaBr2", "space_group": "R-3m", "share_of_atoms": 0.25, "formation_energy_eV_per_atom": -2.298, "structure_is_from": "Alexandria"}], "energy_above_that_mixture_meV_per_atom": 44}, "notes_on_the_results": {"notes": ["Another state ties with parallel spins, which are shown by convention.", "The lowest orders that were compared lie within 1 meV per magnetic atom of each other, so in this method the crystal would order only below about 10 K, if at all, unless other pairs of spins couple more strongly.", "Through its 6 Br, Na shares edges with 2 Na, and corners with 4 Ca and 4 Np. Through its 6 Br, Ca shares edges with 2 Np, and corners with 8 Na. Through its 6 Br, Np shares edges with 2 Ca, and corners with 8 Na.", "The CaBr₂ in the mixture lies 7 meV per atom below a measured form, which is in space group Pnnm (COD 4031227).", "The magnetic order is undecided, since the lowest states are too close to rank with confidence.", "The gap depends on the order: in r²SCAN+rVV10 and on the same k-points, another state, with opposed spins and no net moment, has a gap that is 0.06 eV wider.", "The band gap is indirect, from Γ to the zone-boundary point k = (0, 0.5, 0). Both edges of the gap belong to the majority spin. The least direct gap within one spin lies at Γ. r²SCAN puts the filled 5f levels of neptunium too high and the empty ones too low, so the real gap may be much wider than r²SCAN's, as it was by 1.5 to 2 eV in our tests of three dioxides. Here k is in the reciprocal axes of the conventional cell."]}, "run_times": {"relaxation_and_ground_state": ["The learned potential PET-OMat, first guess at the structure, which DFT may not use (12 atoms): 10 s on 4 vCPUs (Intel Xeon).", "r²SCAN+rVV10 single point, 6 runs (12 atoms): from 24 s (36 k-points, spin-polarised, light settings) to 1.7 min (24 k-points, spin-polarised) on 4 vCPUs, summing to 5.0 min.", "r²SCAN+rVV10 single point, 9 runs (spin-polarised): from 14 s (24 atoms, 12 k-points, light settings) to 60 s (12 atoms, 96 k-points) on 16 vCPUs, summing to 5.6 min.", "r²SCAN+rVV10 relaxation (12 atoms, 24 k-points, spin-polarised, 8 steps): 2.2 min on 16 vCPUs (Intel Xeon).", "r²SCAN+rVV10 single point with band energies, 3 runs (12 atoms, spin-polarised): from 23 s (16 k-points, bands at 16 k-points) to 62 s (96 k-points, bands at 36 k-points) on 16 vCPUs (Intel Xeon), summing to 2.2 min.", "r²SCAN+rVV10+SOC single point with band energies, 2 runs (12 atoms, 16 k-points): 67 s (bands at 16 k-points) and 6.8 min (with a search for the band edges over many further k-points) on 16 vCPUs (Intel Xeon).", "Together these used 5.1 vCPU-hours."]}}